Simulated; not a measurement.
{"formula": "Ba4Zn3Ga5", "space_group": "P-6m2", "property": "orbital make-up of the electronic states", "method": {"name": "r²SCAN, with Löwdin's projections of the states", "program": "our DFT code", "known_error": "In our tests on 61 crystals, our DFT code and VASP agreed within 0.05 eV on a centre and 1 point on a share nine times in ten, but another choice of orbitals often changes a share by 10 to 60% of itself, and typically moves a centre by 0.1 eV, or by 0.3 for an early metal's d and 0.7 for a metal's p."}, "notes": ["Our DFT code projects the states on free atoms' orbitals, made orthogonal by Löwdin's method, and our own script averages over energy, so counts and shares are approximate.", "A shell's centre is the mean energy of the middle 80% of its filled states, over all its element's atoms, and its marks are the means around their 10% and 90% points. Its count includes its share of the bonds, so a formally empty shell has one too.", "In our tests against measurement (in arXiv:1505.05245 and arXiv:2007.11150), r²SCAN put the d states of Zn and Cd 1.6 to 3.2 eV too high.", "Energies are from the Fermi level, and states are counted down to −17 eV. A shell may have gaps between its marks, so its centre is a mean and needn't be a level. Weight in a distant band can pull a mark far out, and the centre too.", "Densities of states are of both spins, and are converged to about 5%, except beside narrow peaks and in dips. Those at the Fermi level are averaged over about 0.1 eV, so beside a steep edge they take in its tail.", "The rest of the states lies in shells that aren't named, such as most elements' outer s, or in no orbital, as between the atoms. Most metals' empty p shells aren't projected on, so their neighbours' counts and shares take in part of that weight.", "The empty d shell of Ba is projected on for the shares, and not for the counts.", "The d shell of Ba is wide enough to take in part of the neighbours' states, so its weight at the Fermi level can be too high.", "These states are calculated without spin–orbit coupling, which would split Ba 5p."], "caution": "The crystal's structure or ground state is in some doubt; see the notes after the results.", "structure": {"cell": {"a": 4.402, "c": 20.513}, "sites": [["Ba", "2g", 0, 0, 0.1253], ["Ba", "2g", 0, 0, 0.3747], ["Zn", "1c", "1/3", "2/3", 0], ["Zn", "2i", "2/3", "1/3", 0.2502], ["Ga", "1d", "1/3", "2/3", 0.5], ["Ga", "1e", "2/3", "1/3", 0], ["Ga", "1f", "2/3", "1/3", 0.5], ["Ga", "2h", "1/3", "2/3", 0.2501]], "relaxed_in": "r²SCAN", "starting_structure": "a calculated one, made by putting other elements into a structure from the Materials Project or the Crystallography Open Database and relaxing it with the learned potential PET-OMat"}, "values": {"filled_shells": {"Ba 5p": {"electrons_per_atom": 6.0, "centre_eV": -13.75, "lower_mark_eV": -14.0, "upper_mark_eV": -13.6}, "Zn 3d": {"electrons_per_atom": 10.0, "centre_eV": -7.18, "lower_mark_eV": -7.5, "upper_mark_eV": -7.0}, "Ga 4s": {"electrons_per_atom": 1.5, "centre_eV": -5.96, "lower_mark_eV": -7.9, "upper_mark_eV": -2.5}, "Ga 4p": {"electrons_per_atom": 3.0, "centre_eV": -1.63, "lower_mark_eV": -6.1, "upper_mark_eV": -0.3}}, "states_at_the_fermi_level_per_eV_per_atom": 0.53, "mean_states_per_eV_per_atom_in_ranges_from_the_fermi_level": {"−1.5 to 0 eV": 0.67, "−0.3 to 0 eV": 0.7, "0 to 0.3 eV": 0.56, "0 to 1.5 eV": 0.55}, "shares_at_the_fermi_level_percent": {"Ga 4p": 55, "Ba 5d": 31, "Ga 4s": 1, "Zn 3d": 1, "the rest": 12}, "states_at_the_fermi_level_per_eV_per_atom_of_its_element": {"Ba 5d": 0.49, "Zn 3d": 0.013, "Ga 4s": 0.019, "Ga 4p": 0.71}}, "ground_state": {"method": "r²SCAN", "program": "our DFT code", "energy_above_hull_meV_per_atom": 30, "magnetic_order": "ferrimagnetic", "kind_of_order_is_decided_in_this_method": false}, "notes_on_the_results": {"notes": ["Within 1.5 eV of the Fermi level the density of states, per eV and atom and averaged over about 0.1 eV, is highest (0.99) at −0.45 eV. It stays above half of that from −1.33 to +1.13 eV. Within 1.5 eV of the Fermi level it is lowest (0.30) at the upper end of that range.", "The remaining notes are on the crystal's structure and ground state.", "The magnetic order is undecided, since a rougher run with opposed spins, which are slight within the atomic spheres, ended near or below parallel spins and wasn't followed up. DFT often gives a metal weak moments that the real one lacks, so this one's may not be real."]}, "run_times": {"this_property": ["Our DFT code, r²SCAN single point with density of states, 4 runs (12 atoms, 243 k-points, 1,156-point k-mesh for the density of states, spin-polarised): 2.0 to 3.6 min each on 16 vCPUs (AMD EPYC), summing to 10 min.", "Of these, the runs added for the analysis of the shells (methods run: r²SCAN) used 89 vCPU-minutes.", "Of these, the runs added for the analysis of the Fermi level (methods run: r²SCAN) used 76 vCPU-minutes.", "A calculation may also rest on runs that weren't added for it."]}}